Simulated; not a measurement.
{"formula": "Rb4Br3Cl", "space_group": "Pm-3m", "property": "effective masses", "method": {"name": "r²SCAN+rVV10 without spin–orbit coupling or phonons, as the bare bands' conductivity masses, averaged over each edge's carriers at 300 K", "program": "The DFT code and BoltzTraP2 26.3.1", "known_error": "We have no test on bands as narrow as its holes', whose masses depend strongly on the functional, and whose real carriers often hop as small polarons, while in our tests the electrons' masses of 12 semiconductors were 8% off HSE06's."}, "notes": ["The distance to the next band is the least at one k-point, among the states within 0.1 eV of the edge.", "Spin–orbit coupling splits a degenerate valence top, and in our tests on nine cubic crystals made the holes' density-of-states mass 1.8 times lighter.", "The remaining notes are on the crystal's structure and ground state.", "The gap of a halide in r²SCAN+rVV10 is typically 25 to 35% too narrow, by our tests."], "values": {"electron_mass_mₑ": 0.4, "electron_density_of_states_mass_mₑ": 0.39, "effective_density_of_conduction_states_at_300_K_per_cm3": 6.1e+18, "conduction_bottom_at": "Γ", "distance_to_the_next_conduction_band_eV": 1.02, "hole_mass_mₑ": 3.2, "hole_density_of_states_mass_mₑ": 7.2, "effective_density_of_valence_states_at_300_K_per_cm3": 4.8e+20, "valence_top_at": "Γ", "distance_to_the_next_valence_band_eV": 0.0}, "structure": {"cell": {"a": 6.78}, "sites": [["Rb", "1a", 0, 0, 0], ["Rb", "3c", 0, 0.5, 0.5], ["Br", "3d", 0.5, 0, 0], ["Cl", "1b", 0.5, 0.5, 0.5]], "relaxed_in": "r²SCAN+rVV10", "starting_structure": "a calculated one from the Open Quantum Materials Database"}, "ground_state": {"method": "r²SCAN+rVV10", "program": "dft", "energy_above_hull_meV_per_atom": 11, "magnetic_order": "none"}, "notes_on_the_results": {"notes": ["Three bands meet at the valence top, to within 5 meV.", "The remaining notes are on the crystal's structure and ground state.", "The crystal's relaxation began in space group Pm with 8 atoms in the primitive cell, and ended within 0.03 Å of the higher symmetry of space group Pm-3m."]}, "run_times": {"this_property": ["r²SCAN+rVV10 single point with band energies, 6 runs (8 atoms, 36 k-points): from 9 s (bands at 60 k-points) to 34 s (bands at 270 k-points) on 16 vCPUs (Intel Xeon), summing to 1.9 min.", "r²SCAN+rVV10 single point with band energies (8 atoms, 36 k-points, bands at 1 k-point): 11 s on 4 vCPUs (Intel Xeon).", "BoltzTraP2, band interpolation and Boltzmann transport (8 atoms, 13 bands, 639 irreducible k-points): 25 s on 4 vCPUs (Intel Xeon).", "Together these used 34 vCPU-minutes."]}}